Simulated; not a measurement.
{"formula": "Sr3WO6", "space_group": "Cc", "property": "relaxed structure and formation energy", "method": {"name": "r²SCAN", "program": "dft", "known_error": "On oxides and halides in our tests, it missed measured formation enthalpies by 0.07 eV per atom and volumes by 1% on average. Its competing phases and elements may have used one too. Put on one zero, their energies agreed within 0.13 meV per atom in nine of ten, but about one magnetic run in fifty ended in another state."}, "notes": ["A learned potential took the relaxation's first steps, and DFT finished it. No distortion of lower symmetry was looked for, except any that an order of spins or orbitals brings, so the crystal may be unstable against one.", "The values with spin–orbit coupling rest on a further run, with no atom moved. All the others leave it out.", "The hull is built from a list of measured and predicted phases of these elements, in the same method. Most of those were relaxed by a learned potential and then loosely by DFT, which in a few left the potential's cell as it was.", "In our tests the cohesive energies of 22 transition metals missed by 0.4 eV per atom on average, and a compound carries its elements' errors in proportion.", "A label such as Sr1 counts that element's sites, in the structure's order.", "The formation energy is relative to fcc Sr (ferromagnetic in r²SCAN, unlike the real metal; the moments lower that metal by about 8 meV per Sr atom), bcc W and O₂ molecules.", "In a wide-gap oxide of Ti, V, Nb, Ta, Mo or W, the gap in r²SCAN is typically 0 to 15% below the measured edge of absorption, by our tests."], "structure": {"cell": {"a": 10.074, "b": 17.693, "c": 10.182, "beta": 108.66}, "sites": [["Sr", "4a", 0, 0.0674, 0], ["Sr", "4a", 0.0606, 0.259, 0.8729], ["Sr", "4a", 0.0664, 0.1046, 0.3821], ["Sr", "4a", 0.1001, 0.4251, 0.4006], ["Sr", "4a", 0.3269, 0.4051, 0.124], ["Sr", "4a", 0.335, 0.2645, 0.6063], ["Sr", "4a", 0.3382, 0.0918, 0.1838], ["Sr", "4a", 0.4192, 0.223, 0.9697], ["Sr", "4a", 0.4344, 0.0756, 0.5438], ["W", "4a", 0.2027, 0.0846, 0.7504], ["W", "4a", 0.2052, 0.4179, 0.7557], ["W", "4a", 0.2107, 0.2542, 0.2606], ["O", "4a", 0.0429, 0.382, 0.6104], ["O", "4a", 0.049, 0.0235, 0.7591], ["O", "4a", 0.0768, 0.156, 0.6282], ["O", "4a", 0.0905, 0.4148, 0.8762], ["O", "4a", 0.0923, 0.1701, 0.1723], ["O", "4a", 0.1028, 0.3165, 0.1215], ["O", "4a", 0.1184, 0.2708, 0.393], ["O", "4a", 0.1503, 0.4805, 0.1982], ["O", "4a", 0.2006, 0.137, 0.9156], ["O", "4a", 0.2052, 0.0276, 0.5826], ["O", "4a", 0.2728, 0.316, 0.8165], ["O", "4a", 0.3098, 0.4119, 0.6287], ["O", "4a", 0.3197, 0.1755, 0.3923], ["O", "4a", 0.3421, 0.333, 0.3598], ["O", "4a", 0.3403, 0.0122, 0.8515], ["O", "4a", 0.3435, 0.2375, 0.1661], ["O", "4a", 0.3542, 0.4579, 0.9083], ["O", "4a", 0.3646, 0.1434, 0.7425]], "relaxed_in": "r²SCAN", "before_relaxation": {"source": "a calculated one from the Materials Project", "space_group": "Cc", "cell": {"a": 10.217, "b": 17.907, "c": 10.325, "beta": 108.53}, "sites": [["Sr", "4a", 0, 0.0688, 0], ["Sr", "4a", 0.06, 0.2596, 0.8713], ["Sr", "4a", 0.0627, 0.104, 0.3857], ["Sr", "4a", 0.096, 0.4258, 0.4032], ["Sr", "4a", 0.3242, 0.408, 0.1284], ["Sr", "4a", 0.3326, 0.2673, 0.607], ["Sr", "4a", 0.3394, 0.0909, 0.1865], ["Sr", "4a", 0.4165, 0.2231, 0.9708], ["Sr", "4a", 0.4331, 0.0785, 0.5445], ["W", "4a", 0.2023, 0.0846, 0.752], ["W", "4a", 0.203, 0.4182, 0.7582], ["W", "4a", 0.2102, 0.254, 0.2625], ["O", "4a", 0.0431, 0.38, 0.6127], ["O", "4a", 0.0484, 0.024, 0.7657], ["O", "4a", 0.074, 0.155, 0.6295], ["O", "4a", 0.0887, 0.414, 0.879], ["O", "4a", 0.0916, 0.1685, 0.1771], ["O", "4a", 0.1034, 0.3156, 0.1198], ["O", "4a", 0.1149, 0.2699, 0.3946], ["O", "4a", 0.1413, 0.4803, 0.2004], ["O", "4a", 0.2008, 0.1385, 0.9178], ["O", "4a", 0.2042, 0.0272, 0.5847], ["O", "4a", 0.2724, 0.316, 0.817], ["O", "4a", 0.3083, 0.4155, 0.6303], ["O", "4a", 0.3223, 0.1778, 0.3951], ["O", "4a", 0.3371, 0.3355, 0.3601], ["O", "4a", 0.3417, 0.0119, 0.8539], ["O", "4a", 0.3433, 0.2369, 0.1676], ["O", "4a", 0.3528, 0.4587, 0.9108], ["O", "4a", 0.3626, 0.1446, 0.7427]]}}, "values": {"formation_energy_eV_per_atom": -2.993, "energy_above_hull_meV_per_atom": 0, "cohesive_energy_eV_per_atom": 6.03, "band_gap_eV": 3.53, "gap_is_direct": false, "least_direct_gap_eV": 3.55, "density_g_per_cm3": 6.29, "volume_Å3_per_atom": 14.33, "magnetic_order": "none", "formation_energy_with_spin_orbit_eV_per_atom": -2.988, "band_gap_with_spin_orbit_eV": 3.48, "least_direct_gap_with_spin_orbit_eV": 3.51, "dimensions_of_bonding": 3, "is_polar": true, "nearest_neighbours_Å": {"W–O": 1.85, "Sr–O": 2.37}, "neighbours": {"Sr1": "8 O at 2.43 to 2.99 Å", "Sr2": "8 O (7 at 2.50 to 2.77 and 1 at 3.13 Å) [3 more O at 3.35 to 3.43 Å]", "Sr3 and Sr6": "9 O at 2.48 to 3.30 Å [more O from 3.43 Å]", "Sr4 and Sr5": "8 O at 2.48 to 3.07 Å [more O from 3.24 Å]", "Sr7": "8 O at 2.45 to 2.81 Å", "Sr8 and Sr9": "7 O at 2.37 to 2.84 Å [distorted SrO₇ pentagonal bipyramid]", "W1, W2 and W3": "6 O at 1.85 to 2.00 Å [WO₆ octahedron, angles 84 to 99°]", "O1, O8, O15 and O17": "1 W at 1.92 to 1.93 Å and 3 Sr at 2.43 to 2.74 Å", "O2, O5, O6, O7 and O9": "1 W at 1.85 to 1.94 Å and 4 Sr at 2.38 to 3.02 Å", "O3 and O14": "1 W at 1.93 to 1.96 Å and 5 Sr at 2.49 to 3.30 Å", "O4 and O13": "1 W at 1.94 to 2.00 Å and 5 Sr at 2.39 to 2.87 Å", "O10 and O18": "1 W at 1.96 to 1.99 Å and 4 Sr at 2.48 to 2.69 Å", "O11, O12 and O16": "1 W at 1.90 to 1.96 Å and 4 Sr (3 at 2.37 to 2.67 and 1 at 2.99 to 3.15 Å)"}, "shortest_distances_of_other_pairs_Å": {"Sr–W": 3.34, "Sr–Sr": 3.35}, "lowest_mixture_of_other_formulas": [{"formula": "Sr2WO5", "space_group": "C2/m", "share_of_atoms": 0.8, "formation_energy_eV_per_atom": -2.97, "structure_is_from": "our own calculations"}, {"formula": "SrO", "space_group": "Fm-3m", "share_of_atoms": 0.2, "formation_energy_eV_per_atom": -2.976, "structure_is_from": "the Materials Project"}], "energy_above_that_mixture_meV_per_atom": -22}, "notes_on_the_results": {"notes": ["Through its 7 to 9 O, each Sr shares faces with 2 to 6 Sr and 0 to 2 W, edges with 2 to 6 Sr and 1 to 4 W, and corners with 2 to 8 Sr and 0 to 5 W. Through its 6 O, W1 shares edges with 10 Sr, and corners with 4 Sr. Through its 6 O, W2 shares a face with 1 Sr, edges with 6 Sr, and corners with 7 Sr. Through its 6 O, W3 shares faces with 5 Sr, edges with 2 Sr, and corners with 7 Sr.", "Another structure of this formula, one from the Materials Project in space group P1, lies 1 meV per atom below the crystal, which counts as a tie, and has nearly the same volume.", "The relaxed crystal is itself among the listed phases, one from the Materials Project, and the Materials Project or the COD lists a sample in its space group.", "No moments survive from a start with parallel spins.", "The band gap is indirect, from Γ to the zone-boundary point k = (0, 1, 0). The least direct gap lies at the zone-boundary point k = (0, 1, 0). Here k is in the reciprocal axes of the conventional cell."]}, "run_times": {"relaxation_and_ground_state": ["The learned potential PET-MAD, first guess at the structure, which DFT may not use (60 atoms): 24 s on 4 vCPUs (Intel Xeon).", "r²SCAN single point, 2 runs (60 atoms): 41 s (8 k-points) and 2.6 min (18 k-points, spin-polarised) on 4 vCPUs (Intel Xeon 6975P-C).", "r²SCAN single point (60 atoms, 60 k-points): 4 s on one H100 GPU.", "r²SCAN relaxation (60 atoms, 18 k-points, 6 steps): 9.1 min on 4 vCPUs (AMD EPYC 7R43).", "r²SCAN single point with band energies, 2 runs (60 atoms, 18 k-points): 27 s (bands at 10 k-points) and 36 s (bands at 25 k-points) on 16 vCPUs (AMD EPYC).", "r²SCAN+SOC single point with band energies (60 atoms, 8 k-points, bands at 11 k-points): 6 s on one H100 GPU.", "Together these used 68 vCPU-minutes and 10 s of an H100."]}}